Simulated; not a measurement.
{"formula": "Ti3Al0.5In0.5C", "space_group": "Pm-3m", "property": "random alloy", "of": {"alloy": "Ti3Al1-xInxC", "x": 0.5}, "method": {"name": "r²SCAN on a special quasirandom cell of 80 atoms, at 0 K and without the entropy of mixing", "program": "The DFT code, and icet 4.0 for the arrangement", "known_error": "We have no test on such alloys, and in our tests on eight alloys of two metals, the mixing energy missed the measured or fitted one by 17 meV per atom on average, and by 48 in Cu–Au."}, "notes": ["Neither end member was found to have moments, and the cell was calculated without spin.", "The distances are means over each shared site's 12 nearest atoms.", "Our list of phases has no other structure of this formula, so none was compared."], "structure": {"cell": {"a": 4.199}, "sites": [["Ti", "3c", 0, 0.5, 0.5], [{"Al": 0.5, "In": 0.5}, "1a", 0, 0, 0], ["C", "1b", 0.5, 0.5, 0.5]], "relaxed_in": "r²SCAN", "starting_structure": "one between the relaxed Ti3AlC and Ti3InC, both begun in the structure of Ti3AlC, which is a calculated one from the Materials Project"}, "values": {"mixing_energy_meV_per_atom": -2.3, "interaction_parameter_eV_per_shared_site": -0.046, "formation_energy_eV_per_atom": -0.657, "density_g_per_cm3": 5.08, "volume_Å3_per_atom": 14.8, "volume_above_vegards_law_percent": 0.0, "mean_nearest_neighbour_distances_Å": {"Ti–Al": 2.94, "Ti–In": 3.0}}, "ground_state": {"method": "r²SCAN", "program": "dft", "energy_above_hull_meV_per_atom": 1}, "notes_on_the_results": {"notes": ["Among measured and predicted phases the hull is of Ti2InC (P6_3/mmc), Ti3Al (P6_3/mmc), Ti3C2 (Fddd) and Ti3AlC (Pm-3m), and lies 3 meV per atom below the end members in this structure, from which the mixing energy is taken.", "The mixing energy takes the end members on the cell's own k-points, and would be −2.3 meV per atom with them on their usual meshes. In our tests on small cells of metals, the k-points left errors of up to 4 meV per atom in the mixing energy.", "The structure is the supercell's average, in Ti3AlC's symmetry, and the atoms lie up to 0.08 Å from its sites. A learned potential took the relaxation's first steps, and DFT finished it.", "The formation energy is relative to ω-Ti (lower in r²SCAN than its usual form), fcc Al, tetragonal In and graphite."]}, "run_times": {"this_property": ["r²SCAN single point, 24 runs: from 3 s (5 atoms, 500 k-points, spin-polarised, light settings) to 22 s (10 atoms, 216 k-points, spin-polarised, light settings) on 4 vCPUs, summing to 3.0 min.", "r²SCAN single point (80 atoms, 108 k-points): 5.4 min on 16 vCPUs (AMD EPYC).", "r²SCAN relaxation, 3 runs (5 atoms, 500 k-points, 4 steps): from 6 s to 10 s (spin-polarised) on 4 vCPUs (AMD EPYC), summing to 25 s.", "r²SCAN relaxation (80 atoms, 60 k-points, 4 steps): 8.1 min on 16 vCPUs (AMD EPYC).", "r²SCAN single point with band energies, 2 runs (5 atoms, bands at 118 k-points): 6 s (686 k-points) and 7 s (9×9×9 k-mesh) on 4 vCPUs (AMD EPYC).", "The learned potential PET-MAD, first guess at the structure, which DFT may not use (5 atoms): 13 s on 4 vCPUs (AMD EPYC).", "The learned potential PET-MAD, relaxations of the shaken end members, with the choice of their supercell (80 atoms): 55 s on 4 vCPUs (AMD EPYC).", "icet and the learned potential PET-MAD, search for a special quasirandom structure, and its relaxation to start DFT from (80 atoms): 24 s on 4 vCPUs (Intel Xeon).", "Together these used 3.9 vCPU-hours.", "Its runs, timed or not, include those on its pure end members."]}}